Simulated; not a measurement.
{"formula": "BaSr3Ir", "space_group": "Cmc2_1", "property": "relaxed structure and formation energy", "method": {"name": "r²SCAN+rVV10", "program": "our DFT code", "known_error": "On layered crystals in our tests, it missed measured formation enthalpies by 0.08 eV per atom and volumes by 1.9% on average. Its competing phases and elements may have used any of our builds. Put on one zero, their energies agreed within 0.13 meV per atom in nine of ten, but about one magnetic run in fifty ended in another state."}, "notes": ["A learned potential took the relaxation's first steps, and DFT finished it. No distortion of lower symmetry was looked for, except any that an order of spins or orbitals brings, so the crystal may be unstable against one.", "The values with spin–orbit coupling rest on a further run, with no atom moved and the spins started along c. All the others leave it out. In our tests on six compounds, our DFT code and VASP differed by 0.01 eV per atom on average in the coupling's effect on the formation energy.", "The hull is built from a list of measured and predicted phases of these elements, in the same method. Most of those were relaxed by a learned potential and then loosely by DFT, which in a few left the potential's cell as it was.", "In our tests the cohesive energies of 22 transition metals missed by 0.4 eV per atom on average, and a compound carries its elements' errors in proportion.", "The states at the Fermi level are averaged over about 0.1 eV.", "A label such as Sr1 counts that element's sites, in the structure's order.", "The formation energy is relative to bcc Ba, fcc Sr (ferromagnetic in r²SCAN+rVV10, unlike the real metal; the moments lower that metal by about 8 meV per Sr atom) and fcc Ir."], "caution": "Some of these results are doubtful; see the notes after them.", "structure": {"cell": {"a": 8.526, "b": 15.024, "c": 7.113}, "sites": [["Ba", "4a", 0, 0.0872, 0], ["Sr", "4a", 0, 0.4101, 0.4315], ["Sr", "8b", 0.2462, 0.3248, 0.9637], ["Ir", "4a", 0, 0.244, 0.2102]], "relaxed_in": "r²SCAN+rVV10", "before_relaxation": {"source": "a calculated one from the Open Quantum Materials Database", "space_group": "Cmc2_1", "cell": {"a": 8.576, "b": 15.048, "c": 7.11}, "sites": [["Ba", "4a", 0, 0.0874, 0], ["Sr", "4a", 0, 0.4113, 0.4529], ["Sr", "8b", 0.2472, 0.3262, 0.9774], ["Ir", "4a", 0, 0.2486, 0.2284]]}}, "values": {"formation_energy_eV_per_atom": -0.148, "energy_above_hull_meV_per_atom": 14, "cohesive_energy_eV_per_atom": 3.28, "band_gap_eV": 0.0, "states_at_fermi_level_per_eV_per_atom": 0.56, "unenhanced_sommerfeld_coefficient_mJ_per_K2_per_mol_of_atoms": 1.32, "density_g_per_cm3": 4.32, "volume_Å3_per_atom": 45.55, "magnetic_order": "ferromagnetic", "kind_of_order_is_decided_in_this_method": false, "net_moment_μB_per_formula_unit": 0.29, "formation_energy_with_spin_orbit_eV_per_atom": -0.122, "band_gap_with_spin_orbit_eV": 0.0, "states_at_fermi_level_with_spin_orbit_per_eV_per_atom": 0.56, "dimensions_of_bonding": 2, "is_polar": true, "nearest_neighbours_Å": {"Ba–Ir": 2.79, "Sr–Ir": 2.95}, "neighbours": {"Ba": "1 Ir at 2.79 Å", "Sr1": "1 Ir at 2.95 Å", "Sr2": "2 Ir at 2.99 and 3.00 Å (136° apart)", "Ir": "1 Ba at 2.79 Å and 5 Sr (1 at 2.95, 2 at 2.99 and 2 at 3.00 Å)"}, "lowest_mixture_of_other_formulas": [{"formula": "Sr6Ir", "space_group": "Pnma", "share_of_atoms": 0.607, "formation_energy_eV_per_atom": -0.128, "structure_is_from": "Alexandria"}, {"formula": "Ba6Ir", "space_group": "Pnma", "share_of_atoms": 0.233, "formation_energy_eV_per_atom": -0.159, "structure_is_from": "Alexandria"}, {"formula": "SrIr", "space_group": "P6_3/mmc", "share_of_atoms": 0.16, "formation_energy_eV_per_atom": -0.297, "structure_is_by_analogy": true}], "energy_above_that_mixture_meV_per_atom": 14}, "notes_on_the_results": {"notes": ["The strongest bonds, judged by their lengths, form layers, and the shortest contact between those is Ba–Ba at 4.42 Å.", "Another structure of this formula, one from OQMD in space group P2_1, lies 1 meV per atom above the crystal, which counts as a tie, and has nearly the same volume.", "The magnetic order is undecided, since no order with opposed spins was tried. DFT often gives a metal weak moments that the real one lacks, so this one's may not be real.", "The Ba–Ba contact of 4.42 Å isn't counted as a bond, but is at most 5% longer than the bonds in Ba metal, so the crystal's bonding may well be three-dimensional after all."]}, "run_times": {"relaxation_and_ground_state": ["The learned potential PET-MAD, first guess at the structure, which DFT may not use (10 atoms): 18 s on 4 vCPUs (AMD EPYC).", "Our DFT code, r²SCAN+rVV10 single point, 2 runs (10 atoms): 20 s (80 k-points, light settings) and 58 s (24 k-points, spin-polarised) on 4 vCPUs (AMD EPYC).", "Our DFT code, r²SCAN+rVV10 single point, 2 runs (10 atoms, 80 k-points, spin-polarised, light settings): 17 s each on 16 vCPUs (AMD EPYC).", "Our DFT code, r²SCAN+rVV10 relaxation, 3 runs (10 atoms): from 22 s (192 k-points, 3 steps) to 78 s (90 k-points, spin-polarised, 6 steps) on 16 vCPUs (AMD EPYC), summing to 2.8 min.", "Our DFT code, r²SCAN+rVV10 single point with band energies (10 atoms, 192 k-points, bands at 114 k-points, spin-polarised): 80 s on 16 vCPUs (AMD EPYC).", "Our DFT code, r²SCAN+rVV10 single point with density of states (10 atoms, 48 k-points, 384-point k-mesh for the density of states, spin-polarised): 37 s on 16 vCPUs (AMD EPYC).", "Our DFT code, r²SCAN+rVV10+SOC single point with density of states (10 atoms, 48 k-points, 384-point k-mesh for the density of states): 85 s on 16 vCPUs (AMD EPYC).", "Together these used 1.9 vCPU-hours."]}}